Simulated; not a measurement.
{"formula": "Mg2Pt9Sn", "space_group": "P4/mmm", "property": "plasma frequency and Fermi velocity", "method": {"name": "r²SCAN", "program": "The DFT code and BoltzTraP2 26.3.1", "known_error": "In our tests on 28 metals, its plasma frequencies missed the measured ones by 13% in the median and were mostly too high, most of all in the magnets Fe and FeSn, at 1.7 and 2.6 times the measured."}, "notes": ["BoltzTraP2 interpolated the bands from 300 irreducible k-points. The sums over the Fermi surface are at 300 K, without spin–orbit coupling. The plasma frequency is Drude's, unscreened. All electrons are taken to have one mean free path λ, which isn't calculated. Correlations that make electrons heavier are left out."], "values": {"plasma_frequency_eV": 4.24, "rms_fermi_velocity_1e5_m_per_s": 3.8, "resistivity_times_mean_free_path_1e-16_ohm_m2": 11.3, "lowest_plasma_frequency_eV": 3.32, "highest_plasma_frequency_eV": 4.63, "resistivity_times_mean_free_path_along_best_axis_1e-16_ohm_m2": 9.4, "resistivity_times_mean_free_path_along_worst_axis_1e-16_ohm_m2": 18.7}, "structure": {"cell": {"a": 3.954, "c": 11.921}, "sites": [["Mg", "2g", 0, 0, 0.3372], ["Pt", "1c", 0.5, 0.5, 0], ["Pt", "2e", 0, 0.5, 0.5], ["Pt", "2h", 0.5, 0.5, 0.3366], ["Pt", "4i", 0, 0.5, 0.1732], ["Sn", "1a", 0, 0, 0]], "relaxed_in": "r²SCAN", "starting_structure": "a calculated one from the Alexandria database"}, "ground_state": {"method": "r²SCAN", "program": "dft", "energy_above_hull_meV_per_atom": 3, "magnetic_order": "none"}, "notes_on_the_results": {"notes": ["The plasma frequency is 4.63 eV in the ab plane and 3.32 along c, with a root mean square of 4.24. On their own k-mesh, these sums have 0.74 states per eV and atom at the Fermi level.", "The resistivity times λ is 9.40 × 10⁻¹⁶ Ω m² in the ab plane and 18.7 along c, with a harmonic mean of 11.3."]}, "run_times": {"this_property": ["r²SCAN single point with band energies (12 atoms, 256 k-points, bands at 56 k-points): 27 s on 4 vCPUs (AMD EPYC).", "r²SCAN single point with band energies, 4 runs (12 atoms, 256 k-points): from 14 s (bands at 126 k-points) to 27 s (bands at 320 k-points) on 16 vCPUs (AMD EPYC), summing to 79 s.", "BoltzTraP2, band interpolation and Boltzmann transport, 3 runs (12 atoms): from 3 s (9 bands, 56 irreducible k-points) to 5 s (10 bands, 300 irreducible k-points) on 4 vCPUs (Intel Xeon), summing to 12 s.", "Together these used 24 vCPU-minutes."]}}